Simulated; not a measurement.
{"material": "amorphous SiO₂/largely crystalline HfO₂ with an oxide layer of 50% Al and 50% Eu", "family": "dipole layers between amorphous silica and largely crystalline hafnia", "design": {"dopant": "Eu", "codopant": "Al", "share": 50}, "added_cations_1e14_per_cm2": {"Al": 3.63, "Eu": 3.63}, "method": "Learned potentials made this structure. NEP89 quenched the two films, and PET-MAD relaxed them, and then, with every mass set to 25 u, melted the middle of the stack at 5000 K, held it at 3200 K for 4.5 ps, cooled it to 1400 K in 9 ps and then to 100 K, and relaxed it. r²SCAN in VASP at 420 eV (PAW, Γ point, dipole correction) then relaxed it for up to 12 steps, towards 0.12 eV/Å. Atoms tagged 0 stayed where the potentials put them, and those tagged 2 moved as one body. A threshold shift is the vacuum step of a blank, which is the same stack with a layer of HfO₂, less this stack's. The learned potential is poor for open 4f shells, so it melted Y in place of Eu, and only the DFT relaxation tells the two apart. There Eu is trivalent, with its 4f electrons held in the core, so their levels are left out of the gap. Our DFT code has no PAW file of Eu, Gd or Yb with 4f in the core, so VASP calculated these cells. The undoped ones are our DFT code's.", "check_against_measurements": "This method missed its check: for six elements, differences between mean shifts were 0.32 V off, where 0.25 was allowed and predicting no change gives 0.44. That supports a large change's direction, and not its size. The other quantities are unchecked. Measured with Al alone, in other stacks: +40 mV for each 10¹⁴/cm² (Suarez-Segovia et al., IEEE Electron Device Letters), and +0.12 V for 0.56 nm of its oxide (Zheng et al., IEEE Transactions on Electron Devices, 2022). No measured shift was compared for Eu.", "limits": "There is no silicon channel, gate metal or fixed charge, and the layer was put at the interface by hand. The potentials have no explicit long-range electrostatics. PET-MAD's energies favour large dipoles more than r²SCAN's do, so it probably exaggerates differences between layers. The slab's free faces can set its gap. The melt's height is fixed by an assumed volume for each oxide, which the added thickness mostly repeats.", "note": "This is one small glass. Its step scatters from glass to glass by 0.6 to 1.2 V, depending on the layer, so only the mean of many is a prediction. A state's shares are of its weight inside VASP's PAW spheres, and another division would give other shares.", "zero_of_the_shifts": "The blank only adds HfO₂ to HfO₂, which should shift nothing, yet its vacuum step lies 0.26 ± 0.05 V from that of the stack with no layer, for an unknown cause. So the zero of these shifts is unsure by about that much, and those from the blank were mostly more negative than the measured ones. This layer's mean shift is negative from the blank and positive from the stack with no layer, so the calculation doesn't show which way it moves a threshold.", "threshold_shift_of_all_cells_V": {"mean": -0.202, "standard_error": 0.072, "cells": 128, "mean_from_the_stack_with_no_layer": 0.062}, "r2SCAN": {"vacuum_step_hafnia_less_silica_eV": -1.513, "slab_gap_eV": 4.009, "highest_filled_state_shares": {"O": 0.9, "Si": 0.0, "Hf": 0.02, "Eu": 0.08, "Al": 0.0}, "lowest_empty_state_shares": {"O": 0.15, "Si": 0.0, "Hf": 0.85, "Eu": 0.0, "Al": 0.0}, "threshold_shift_V": 0.118, "largest_force_left_eV_per_angstrom": 0.086, "dopants": {"Al": {"effective_coordination_number": 3.96, "oxygen_bond_angstrom": 1.759, "share_of_its_oxygens_on_Si": 0.36, "share_of_its_oxygens_on_Hf": 0.43}, "Eu": {"effective_coordination_number": 4.56, "oxygen_bond_angstrom": 2.27, "share_of_its_oxygens_on_Si": 0.39, "share_of_its_oxygens_on_Hf": 0.5}}, "Si_O_Si_bridges": 43, "oxygens_on_one_Si": 10, "O_O_bonds": 0}, "structure_from_the_learned_potentials": {"cell_angstrom": [10.5, 10.5, 29.0], "elements": "O O Si O Si O O O O O Si Si O O O O O O O Si O O Si O O O O O Si O O O O Si O Si O Si O O Si O O O Si O O O Si O Si Si Si Si Si O O O O O O O O O Si Si Si Si O Si O Si O O O Hf O O O O O O O Hf Hf O O O O O Hf Hf O O O O O O Hf Hf O O Hf O Hf O O Hf Hf O Hf Hf O O Hf O Hf O O Hf O O O O O O Hf O Hf O O Hf O O O Hf O Hf Hf O O Hf Hf O Eu Eu O Al O O O Al O Eu O O O O O O Eu Al O Al", "tags": "11101100100001111100010011001010101110101001101101000000001100000111111121221212111222211121221111211111122112211222122221212222112211121122211211111111111111111111", "positions_angstrom": [[10.154, 6.534, 16.141], [10.187, 4.665, 9.476], [1.315, 0.696, 9.312], [2.556, 7.418, 8.695], [7.898, 8.786, 14.136], [4.667, 0.51, 14.079], [2.048, 0.667, 7.868], [3.734, 3.728, 5.934], [1.342, 9.632, 9.803], [0.396, 8.59, 7.65], [4.088, 7.032, 8.344], [5.14, 9.681, 6.815], [4.251, 5.845, 7.257], [2.034, 1.336, 13.196], [4.892, 8.05, 11.992], [8.188, 4.233, 12.291], [0.204, 7.306, 9.859], [8.527, 6.273, 10.855], [7.866, 5.01, 7.545], [4.957, 4.532, 6.619], [5.914, 10.472, 8.017], [8.261, 10.452, 9.21], [1.022, 4.642, 8.508], [4.654, 8.32, 7.554], [4.209, 2.215, 12.064], [6.459, 8.761, 10.114], [7.579, 8.41, 7.846], [7.849, 2.363, 8.285], [6.115, 9.091, 11.652], [9.134, 9.117, 5.773], [7.404, 8.908, 12.574], [1.551, 3.405, 7.596], [7.038, 4.292, 9.902], [1.189, 8.236, 8.998], [6.644, 2.036, 13.185], [10.044, 5.991, 10.447], [8.538, 7.273, 14.228], [7.139, 3.821, 8.365], [0.582, 5.63, 11.722], [9.204, 5.132, 5.402], [2.094, 5.043, 11.255], [6.347, 9.361, 5.74], [3.873, 10.435, 6.142], [2.179, 4.93, 9.63], [8.675, 6.291, 15.518], [7.524, 7.031, 5.659], [8.519, 4.74, 15.024], [10.363, 1.396, 9.092], [2.306, 0.413, 6.284], [2.145, 1.51, 10.449], [7.704, 5.474, 5.997], [7.001, 9.549, 8.84], [0.225, 5.644, 5.79], [2.143, 3.384, 6.054], [7.676, 8.526, 6.22], [5.615, 3.677, 7.835], [6.231, 4.824, 5.59], [2.024, 1.841, 5.551], [4.811, 6.607, 9.707], [8.49, 1.917, 10.867], [0.423, 7.21, 5.334], [0.58, 5.734, 7.384], [1.295, 9.807, 5.618], [1.266, 4.502, 5.225], [0.193, 8.676, 6.058], [4.753, 6.584, 11.326], [7.406, 5.127, 11.217], [8.748, 1.471, 9.376], [6.033, 5.728, 11.823], [5.319, 1.236, 12.778], [5.599, 0.107, 11.654], [2.591, 2.086, 11.902], [9.106, 6.815, 21.94], [1.235, 8.51, 17.615], [7.357, 9.568, 23.714], [5.61, 8.279, 23.334], [4.299, 4.891, 16.156], [2.111, 4.295, 21.75], [3.884, 2.869, 20.05], [3.861, 1.885, 23.773], [9.046, 5.447, 18.247], [5.743, 7.959, 18.016], [2.1, 5.568, 17.935], [9.113, 3.036, 23.338], [0.358, 0.451, 22.24], [5.615, 4.287, 21.753], [0.362, 1.885, 23.767], [2.559, 0.032, 18.069], [2.335, 2.907, 18.107], [7.317, 8.198, 20.001], [9.108, 8.28, 23.332], [9.046, 9.313, 19.63], [3.854, 9.569, 23.708], [7.358, 7.128, 23.76], [3.87, 5.392, 19.992], [7.159, 0.194, 20.052], [3.924, 0.155, 20.133], [0.3, 8.091, 19.874], [7.358, 5.696, 22.234], [2.631, 3.852, 16.3], [8.935, 0.423, 18.243], [3.676, 8.093, 19.389], [5.518, 9.256, 19.619], [10.456, 2.835, 19.104], [2.013, 9.21, 19.586], [3.856, 7.13, 23.76], [3.859, 4.325, 23.706], [2.197, 4.256, 19.622], [7.123, 1.404, 18.269], [0.354, 9.57, 23.704], [3.857, 5.698, 22.234], [7.375, 6.772, 18.504], [7.461, 2.944, 19.537], [7.363, 1.883, 23.775], [3.859, 0.451, 22.246], [0.36, 4.326, 23.701], [4.071, 6.597, 17.823], [5.612, 9.538, 21.755], [2.109, 6.818, 21.936], [5.613, 3.033, 23.341], [2.112, 1.565, 21.952], [3.732, 7.617, 16.301], [5.608, 6.812, 21.944], [0.408, 0.205, 19.932], [2.106, 9.541, 21.75], [9.111, 4.29, 21.751], [2.112, 3.037, 23.336], [5.612, 1.562, 21.959], [3.839, 1.534, 18.522], [7.647, 2.249, 16.517], [9.109, 1.566, 21.954], [7.36, 0.448, 22.247], [0.437, 5.332, 20.066], [3.387, 2.073, 15.885], [0.485, 0.854, 16.775], [2.108, 8.282, 23.329], [1.21, 4.026, 15.043], [5.597, 4.038, 19.69], [0.358, 5.7, 22.228], [7.363, 4.324, 23.709], [9.103, 9.541, 21.754], [9.132, 4.158, 19.703], [0.194, 6.807, 18.066], [0.359, 7.13, 23.756], [4.826, 9.369, 15.96], [9.269, 1.228, 15.385], [3.325, 5.934, 11.776], [1.589, 9.959, 16.695], [5.448, 2.75, 18.004], [8.966, 8.028, 18.081], [7.331, 6.366, 16.439], [0.043, 1.221, 18.478], [9.48, 2.356, 13.574], [6.445, 4.248, 16.231], [2.606, 9.959, 15.331], [6.628, 8.947, 15.091], [7.316, 5.433, 20.165], [5.795, 5.347, 18.157], [1.998, 3.618, 11.98], [5.468, 0.135, 17.949], [10.193, 4.373, 13.655], [3.024, 0.955, 14.571], [8.994, 9.894, 14.502], [8.149, 2.465, 12.436]]}, "structure_after_r2SCAN": {"cell_angstrom": [10.5, 10.5, 29.0], "elements": "O O Si O Si O O O O O Si Si O O O O O O O Si O O Si O O O O O Si O O O O Si O Si O Si O O Si O O O Si O O O Si O Si Si Si Si Si O O O O O O O O O Si Si Si Si O Si O Si O O O Hf O O O O O O O Hf Hf O O O O O Hf Hf O O O O O O Hf Hf O O Hf O Hf O O Hf Hf O Hf Hf O O Hf O Hf O O Hf O O O O O O Hf O Hf O O Hf O O O Hf O Hf Hf O O Hf Hf O Eu Eu O Al O O O Al O Eu O O O O O O Eu Al O Al", "tags": "11101100100001111100010011001010101110101001101101000000001100000111111121221212111222211121221111211111122112211222122221212222112211121122211211111111111111111111", "positions_angstrom": [[9.975, 6.377, 16.311], [10.181, 4.652, 9.471], [1.326, 0.694, 9.331], [2.556, 7.418, 8.695], [7.794, 8.554, 14.142], [4.603, 0.54, 14.267], [2.048, 0.667, 7.868], [3.734, 3.728, 5.934], [1.348, 9.626, 9.806], [0.396, 8.59, 7.65], [4.088, 7.032, 8.344], [5.14, 9.681, 6.815], [4.251, 5.845, 7.257], [2.042, 1.283, 13.271], [4.847, 8.001, 11.986], [8.111, 4.167, 12.322], [0.214, 7.288, 9.862], [8.539, 6.226, 10.898], [7.866, 5.01, 7.545], [4.957, 4.532, 6.619], [5.914, 10.472, 8.017], [8.276, 10.442, 9.185], [1.022, 4.642, 8.508], [4.654, 8.32, 7.554], [4.22, 2.142, 12.151], [6.42, 8.808, 10.122], [7.579, 8.41, 7.846], [7.849, 2.363, 8.285], [6.104, 9.005, 11.688], [9.134, 9.117, 5.773], [7.405, 8.652, 12.55], [1.551, 3.405, 7.596], [7.042, 4.29, 9.9], [1.189, 8.236, 8.998], [6.648, 1.948, 13.321], [10.051, 5.973, 10.453], [8.438, 7.042, 14.322], [7.139, 3.821, 8.365], [0.582, 5.58, 11.723], [9.204, 5.132, 5.402], [2.085, 4.981, 11.273], [6.347, 9.361, 5.74], [3.873, 10.435, 6.142], [2.171, 4.895, 9.646], [8.515, 6.101, 15.658], [7.524, 7.031, 5.659], [8.384, 4.542, 15.177], [10.37, 1.407, 9.148], [2.306, 0.413, 6.284], [2.168, 1.464, 10.497], [7.704, 5.474, 5.997], [7.001, 9.549, 8.84], [0.225, 5.644, 5.79], [2.143, 3.384, 6.054], [7.676, 8.526, 6.22], [5.615, 3.677, 7.835], [6.231, 4.824, 5.59], [2.024, 1.841, 5.551], [4.801, 6.59, 9.708], [8.407, 1.878, 10.873], [0.423, 7.21, 5.334], [0.58, 5.734, 7.384], [1.295, 9.807, 5.618], [1.266, 4.502, 5.225], [0.193, 8.676, 6.058], [4.731, 6.535, 11.325], [7.396, 5.095, 11.233], [8.739, 1.464, 9.383], [6.018, 5.694, 11.825], [5.29, 1.171, 12.938], [5.616, 0.012, 11.872], [2.599, 2.023, 11.966], [8.87, 6.649, 22.073], [1.048, 8.378, 17.76], [7.12, 9.402, 23.847], [5.373, 8.113, 23.467], [4.049, 4.823, 16.395], [1.875, 4.129, 21.884], [3.655, 2.766, 20.196], [3.624, 1.719, 23.906], [8.83, 5.318, 18.404], [5.527, 7.833, 18.125], [1.894, 5.463, 18.095], [8.877, 2.871, 23.472], [0.122, 0.285, 22.373], [5.378, 4.121, 21.887], [0.126, 1.719, 23.9], [2.247, -0.022, 18.26], [2.075, 2.806, 18.292], [7.071, 8.056, 20.114], [8.871, 8.114, 23.466], [8.813, 9.146, 19.784], [3.618, 9.404, 23.841], [7.122, 6.962, 23.894], [3.673, 5.284, 20.144], [6.928, 0.052, 20.219], [3.697, 0.032, 20.276], [0.089, 7.935, 20.016], [7.122, 5.53, 22.367], [2.402, 3.762, 16.504], [8.667, 0.205, 18.402], [3.444, 7.981, 19.511], [5.287, 9.123, 19.752], [10.066, 2.628, 19.131], [1.779, 9.084, 19.725], [3.619, 6.964, 23.893], [3.622, 4.159, 23.839], [2.017, 4.169, 19.781], [6.898, 1.261, 18.458], [0.118, 9.405, 23.838], [3.621, 5.532, 22.367], [7.163, 6.629, 18.63], [7.214, 2.815, 19.698], [7.126, 1.717, 23.908], [3.623, 0.285, 22.379], [0.124, 4.16, 23.835], [3.866, 6.468, 17.916], [5.376, 9.372, 21.889], [1.873, 6.652, 22.069], [5.377, 2.868, 23.474], [1.875, 1.4, 22.085], [3.499, 7.51, 16.425], [5.372, 6.646, 22.077], [0.148, 0.046, 20.075], [1.87, 9.375, 21.883], [8.875, 4.124, 21.884], [1.875, 2.871, 23.469], [5.375, 1.396, 22.092], [3.592, 1.427, 18.684], [7.391, 2.043, 16.684], [8.873, 1.4, 22.088], [7.124, 0.283, 22.38], [0.209, 5.14, 20.208], [3.219, 2.017, 16.083], [0.201, 0.642, 16.867], [1.871, 8.116, 23.463], [1.066, 3.879, 15.174], [5.385, 3.918, 19.828], [0.121, 5.534, 22.362], [7.127, 4.158, 23.842], [8.866, 9.375, 21.887], [8.902, 4.006, 19.835], [-0.017, 6.679, 18.224], [0.123, 6.964, 23.889], [4.729, 9.219, 16.081], [9.027, 1.12, 15.401], [3.32, 5.868, 11.787], [1.409, 9.83, 16.823], [5.223, 2.609, 18.187], [8.762, 7.872, 18.24], [7.163, 6.216, 16.561], [-0.226, 1.009, 18.575], [9.434, 2.278, 13.578], [6.225, 4.061, 16.353], [2.486, 9.928, 15.496], [6.451, 8.691, 15.003], [7.093, 5.295, 20.304], [5.604, 5.222, 18.301], [2.013, 3.562, 12.013], [5.239, 0.012, 18.123], [10.108, 4.348, 13.716], [2.928, 0.918, 14.726], [8.839, 9.702, 14.547], [8.094, 2.405, 12.456]]}, "run_times": ["melt and quench of 2 cells with the learned potential PET-MAD, 64 runs (164 atoms): 2,429 to 6,359 s each on 4 vCPUs (AMD EPYC, Intel Xeon).", "r²SCAN relaxation in VASP, 128 runs (164 atoms): 1,006 to 4,947 s each on 16 vCPUs (AMD EPYC, Intel Xeon).", "HSE06 single point in VASP, 4 runs (164 atoms): 1,212 to 1,855 s each on 16 vCPUs (AMD EPYC)."]}